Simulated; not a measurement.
{"formula": "Mg3Ir3CuGa2", "space_group": "P-62m", "property": "relaxed structure and formation energy", "method": {"name": "r²SCAN", "program": "our DFT code", "known_error": "On alloys and other crystals with few anions or none in our tests, it missed measured formation enthalpies by 0.05 eV per atom and volumes by 1.5% on average. Its competing phases and elements may have used any of our builds. Put on one zero, their energies agreed within 0.13 meV per atom in nine of ten, but about one magnetic run in fifty ended in another state."}, "notes": ["A learned potential took the relaxation's first steps, and DFT finished it. No distortion of lower symmetry was looked for, except any that an order of spins or orbitals brings, so the crystal may be unstable against one.", "In our tests the cohesive energies of 22 transition metals missed by 0.4 eV per atom on average, and a compound carries its elements' errors in proportion.", "The states at the Fermi level are averaged over about 0.1 eV.", "The formation energy is relative to hcp Mg, fcc Ir, fcc Cu and α-Ga.", "Our list of phases has no other structure of this formula, so none was compared."], "values": {"formation_energy_eV_per_atom": -0.38, "energy_above_hull_meV_per_atom": 89, "cohesive_energy_eV_per_atom": 4.39, "band_gap_eV": 0.0, "states_at_fermi_level_per_eV_per_atom": 0.26, "unenhanced_sommerfeld_coefficient_mJ_per_K2_per_mol_of_atoms": 0.61, "density_g_per_cm3": 10.87, "volume_Å3_per_atom": 14.47, "magnetic_order": "none", "formation_energy_with_spin_orbit_eV_per_atom": -0.362, "band_gap_with_spin_orbit_eV": 0.0, "states_at_fermi_level_with_spin_orbit_per_eV_per_atom": 0.28, "dimensions_of_bonding": 3, "is_polar": false, "nearest_neighbours_Å": {"Mg–Cu": 2.49, "Mg–Ga": 2.61, "Ir–Ga": 2.68}, "neighbours": {"Mg": "2 Cu at 2.49 Å, 2 Ga at 2.61 Å, 6 Ir at 2.85 Å and 2 Mg at 2.88 Å [anticuboctahedron]", "Ir": "4 Ga at 2.68 Å, 1 Cu at 2.73 Å, 6 Mg at 2.85 Å and 2 Ir at 2.88 Å", "Cu": "6 Mg at 2.49 Å, 3 Ir at 2.73 Å and 2 Cu at 2.88 Å", "Ga": "3 Mg at 2.61 Å, 6 Ir at 2.68 Å and 2 Ga at 2.88 Å"}, "lowest_mixture_of_other_formulas": [{"formula": "Mg2Ir2Ga", "space_group": "P4/mbm", "share_of_atoms": 0.741, "formation_energy_eV_per_atom": -0.523, "structure_is_from": "OQMD"}, {"formula": "MgIrGa2", "space_group": "P2_1/c", "share_of_atoms": 0.148, "formation_energy_eV_per_atom": -0.549, "structure_is_by_analogy": true}, {"formula": "Cu", "share_of_atoms": 0.111}], "energy_above_that_mixture_meV_per_atom": 89}, "structure": {"cell": {"a": 7.222, "c": 2.883}, "sites": [["Mg", "3f", 0.2818, 0, 0], ["Ir", "3g", 0.6219, 0, 0.5], ["Cu", "1b", 0, 0, 0.5], ["Ga", "2c", "1/3", "2/3", 0]], "relaxed_in": "r²SCAN", "before_relaxation": {"source": "a calculated one from the Alexandria database", "space_group": "P-62m", "cell": {"a": 7.309, "c": 2.902}, "sites": [["Mg", "3f", 0.2826, 0, 0], ["Ir", "3g", 0.622, 0, 0.5], ["Cu", "1b", 0, 0, 0.5], ["Ga", "2c", "1/3", "2/3", 0]]}}, "notes_on_the_results": {"notes": ["The values with spin–orbit coupling rest on a further run, with no atom moved. All the others leave it out. In our tests on six compounds, our DFT code and VASP differed by 0.01 eV per atom on average in the coupling's effect on the formation energy. The coupling's change in the states at the Fermi level is only rough, above all near a band's edge, since its tetrahedra aren't corrected for the bands' curvature.", "The hull is built from a list of measured and predicted phases of these elements, in the same method. Most of those were relaxed by a learned potential and then loosely by DFT, which in a few left the potential's cell as it was. Where a further search of such a phase's structure and magnetic order ended lower and lowers the hull, that result counts.", "No lower state came from starting with parallel spins."]}, "run_times": {"relaxation_and_ground_state": ["The learned potential PET-MAD, first guess at the structure, which DFT may not use (9 atoms): 15 s on 4 vCPUs (AMD EPYC).", "Our DFT code, r²SCAN single point, 5 runs (9 atoms): from 8 s (300 k-points, light settings) to 46 s (300 k-points, spin-polarised, light settings) on 4 vCPUs, summing to 2.0 min.", "Our DFT code, r²SCAN relaxation (9 atoms, 351 k-points, 5 steps): 51 s on 4 vCPUs (Intel Xeon).", "Our DFT code, r²SCAN single point with band energies (9 atoms, 504 k-points, bands at 164 k-points): 12 s on 16 vCPUs (AMD EPYC).", "Our DFT code, r²SCAN single point with density of states (9 atoms, 160 k-points, 1,280-point k-mesh for the density of states): 54 s on 4 vCPUs (Intel Xeon).", "Our DFT code, r²SCAN+SOC single point with density of states (9 atoms, 160 k-points, 1,280-point k-mesh for the density of states): 17 s on 16 vCPUs (AMD EPYC).", "Together these used 24 vCPU-minutes."]}}